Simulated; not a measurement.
{"formula": "Rb2SnO2S", "space_group": "Cmcm", "property": "Mössbauer parameters", "of": {"nucleus": "119Sn"}, "method": {"name": "r²SCAN", "program": "dft", "known_error": "In our tests its isomer shifts missed 27 measured ones by 0.12 mm/s on average, and its splittings were typically a quarter off, and too large for tin(II)."}, "notes": ["The parameters are for atoms at rest. Velocities are for the γ ray of 23.87 keV. The splitting has the sign of eQVzz, for the excited level's tabulated quadrupole moment Q of −132 mb (Stone, IAEA, INDC(NDS)-0833, 2021).", "The isomer shift is against CaSnO₃ or SnO₂, from the density at the nucleus by a straight line that is fitted to the measured shifts of 27 sites. How well it ranks similar crystals hasn't been tested.", "Spin–orbit coupling is left out, which can move the gradients at and beside Sn. In our tests it moved some heavy elements' by next to nothing, and Bi's in Bi₂Se₃ by over half.", "The remaining notes are on the crystal's structure and ground state.", "The gap in r²SCAN is typically 20 to 30% too narrow, by our tests."], "structure": {"cell": {"a": 10.778, "b": 8.591, "c": 5.841}, "sites": [["Rb", "8g", 0.1762, 0.1664, 0.25], ["Sn", "4c", 0, 0.5665, 0.25], ["O", "8e", 0.3756, 0, 0], ["S", "4c", 0, 0.8427, 0.25]], "relaxed_in": "r²SCAN", "starting_structure": "a calculated one, made by putting other elements into a structure from the Materials Project or the Crystallography Open Database and relaxing it with the learned potential PET-OMat"}, "values": {"sites": {"Sn": {"isomer_shift_mm_per_s": 0.62, "quadrupole_splitting_mm_per_s": 0.36, "Vzz_1e21_V_per_m2": -4.36, "asymmetry": 0.09, "Vzz_axis": "along c"}}}, "ground_state": {"method": "r²SCAN", "program": "dft", "energy_above_hull_meV_per_atom": 0, "magnetic_order": "none"}, "notes_on_the_results": {"notes": ["By Löwdin's projections, Sn's valence shell holds 0.94 s and 1.68 p electrons, of which the p orbital along the axis of Vzz holds 0.52 electrons, and the two across it 0.58 each on average. These counts move charge from anions to cations, so they compare only between sites with like neighbours, and to about 0.03 electron. In our tests an imbalance of under 0.2 electron followed the gradient poorly. In a few test crystals an s electron was worth about +3.6 mm/s of shift, and a p electron −0.4."]}, "run_times": {"this_property": ["r²SCAN single point with electric field gradients (12 atoms, 160 k-points): 25 s on 4 vCPUs (Intel Xeon).", "r²SCAN single point (12 atoms, 160 k-points): 31 s on 4 vCPUs (Intel Xeon).", "Together these used 3.7 vCPU-minutes."]}}